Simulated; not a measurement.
{"formula": "Ag2TeSe", "space_group": "P1", "property": "plasma frequency and Fermi velocity", "method": {"name": "r²SCAN+rVV10", "program": "The DFT code and BoltzTraP2 26.3.1", "known_error": "In our tests on 28 metals, its plasma frequencies missed the measured ones by 13% in the median and were mostly too high, most of all in the magnets Fe and FeSn, at 1.7 and 2.6 times the measured."}, "notes": ["BoltzTraP2 interpolated the bands from 521 irreducible k-points. The sums over the Fermi surface are at 300 K, without spin–orbit coupling. The plasma frequency is Drude's, unscreened. All electrons are taken to have one mean free path λ, which isn't calculated. Correlations that make electrons heavier are left out."], "caution": "The crystal's structure or ground state is in some doubt; see the notes after the results.", "values": {"plasma_frequency_eV": 2.01, "rms_fermi_velocity_1e5_m_per_s": 2.81, "resistivity_times_mean_free_path_1e-16_ohm_m2": 36.0, "lowest_plasma_frequency_eV": 1.63, "highest_plasma_frequency_eV": 2.51, "resistivity_times_mean_free_path_along_best_axis_1e-16_ohm_m2": 25.3, "resistivity_times_mean_free_path_along_worst_axis_1e-16_ohm_m2": 50.1}, "structure": {"cell": {"a": 4.401, "b": 6.535, "c": 7.267, "alpha": 87.1, "beta": 86.06, "gamma": 86.86}, "sites": [["Ag", "1a", 0, 0, 0], ["Ag", "1a", 0.0726, 0.526, 0.5127], ["Ag", "1a", 0.285, 0.9259, 0.6045], ["Ag", "1a", 0.7543, 0.4078, 0.9189], ["Te", "1a", 0.4829, 0.9357, 0.2294], ["Te", "1a", 0.5969, 0.5152, 0.2773], ["Se", "1a", 0.2787, 0.2716, 0.7747], ["Se", "1a", 0.7836, 0.7714, 0.7485]], "relaxed_in": "r²SCAN+rVV10", "starting_structure": "a calculated one from the Alexandria database"}, "ground_state": {"method": "r²SCAN+rVV10", "program": "dft", "energy_above_hull_meV_per_atom": 96, "magnetic_order": "none"}, "notes_on_the_results": {"notes": ["The plasma frequency is 2.51 eV at 28° from the normal to the bc plane, 1.78 at 13° from [1−11] and 1.63 at 22° from [011], with a root mean square of 2.01. On their own k-mesh, these sums have 0.51 states per eV and atom at the Fermi level.", "The resistivity times λ is 25.3 × 10⁻¹⁶ Ω m² at 28° from the normal to the bc plane, 41.8 at 17° from [1−11] and 50.1 at 21° from b, with a harmonic mean of 36.0.", "The remaining notes are on the crystal's structure and ground state.", "Started from a learned potential's guess instead, DFT relaxes the crystal into another form, with space group P1 and 24.62 Å³ per atom, which is 8 meV per atom lower, and which the energy above the hull doesn't count."]}, "run_times": {"this_property": ["r²SCAN+rVV10 single point with band energies, 3 runs (8 atoms, 216 k-points): from 33 s (bands at 196 k-points) to 38 s (bands at 320 k-points) on 16 vCPUs, summing to 1.8 min.", "BoltzTraP2, band interpolation and Boltzmann transport, 2 runs (8 atoms, 5 bands): 2 s (521 irreducible k-points) and 3 s (196 irreducible k-points) on 4 vCPUs (AMD EPYC).", "Together these used 29 vCPU-minutes."]}}